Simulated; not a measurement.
{"formula": "CrSnVO6", "space_group": "P4_2nm", "property": "dielectric response", "method": {"name": "r²SCAN+U (U = 1 eV on Cr and 1 eV on V) finite displacements for the vibrations and the Born charges, by forces and Berry phases, and HSE06 perturbation theory for the electronic permittivity, at 0 K, in its magnetic order", "program": "dft", "known_error": "In our tests of this method on magnetic insulators in which HSE06 gave a value, most of them with a U, the electronic permittivity was typically 5% from the measured one (12 crystals, whose mean errors reached 10%), and the static one typically 7% (15, many measured at room temperature, whose mean errors reached 21%)."}, "notes": ["Perturbation theory here doesn't take r²SCAN with spin, so the electronic permittivity is HSE06's, on the same structure.", "The indices and the reflectance, at normal incidence, hold well below the gap and above the vibrations, and the polarisability is by Clausius and Mossotti's relation. A single permittivity is a mean over directions, and the single index and the reflectance follow from the mean electronic permittivity. The principal indices are listed lowest first, and the birefringence is their spread.", "Tensors have x along a and y in the plane of a and b, and a Born tensor is that of the atom at its site's listed position, with a row for each direction of the field. An element's sites are numbered in the structure's order.", "The listed frequencies are harmonic, at Γ and transverse, with each degenerate set given once. Stability away from Γ wasn't calculated.", "The static permittivity is for a cell that keeps its shape, so it leaves out any part from a piezoelectric strain.", "The values leave out spin–orbit coupling.", "The remaining notes are on the crystal's structure and ground state.", "In our tests on oxides, the gap in r²SCAN with a U missed measured ones by 0.5 eV on average, and was about as often too wide as too narrow.", "r²SCAN+U can choose the wrong magnetic order, or give one to a crystal that really has none."], "caution": "Some of these results are doubtful; see the notes after them.", "structure": {"cell": {"a": 4.593, "c": 8.989}, "sites": [["Cr", "2a", 0, 0, 0], ["Sn", "2a", 0, 0, 0.3316], ["V", "2a", 0, 0, 0.6664], ["O", "4c", 0.1848, 0.1848, 0.8247], ["O", "4c", 0.1958, 0.1958, 0.512], ["O", "4c", 0.2062, 0.2062, 0.1607]], "relaxed_in": "r²SCAN+U (U = 1 eV on Cr and 1 eV on V)", "starting_structure": "a calculated one from the Alexandria database"}, "values": {"static_permittivity": 36.3, "electronic_permittivity": 6.41, "ionic_permittivity": 29.9, "refractive_index": 2.53, "principal_refractive_indices": [2.484, 2.484, 2.627], "birefringence": 0.142, "reflectance_below_the_gap": 0.188, "electronic_polarisability_Å3_per_formula_unit": 14.6, "static_permittivity_tensor": [[37.0, 0, 0], [0, 37.0, 0], [0, 0, 34.8]], "electronic_permittivity_tensor": [[6.17, 0, 0], [0, 6.17, 0], [0, 0, 6.9]], "born_charges_e": [{"site": "Cr", "mean": 3.53, "tensor": [[3.2, -0.65, 0], [-0.65, 3.2, 0], [0, 0, 4.19]]}, {"site": "Sn", "mean": 4.94, "tensor": [[4.73, -0.71, 0], [-0.71, 4.73, 0], [0, 0, 5.35]]}, {"site": "V", "mean": 7.83, "tensor": [[7.51, -0.75, 0], [-0.75, 7.51, 0], [0, 0, 8.48]]}, {"site": "O1", "mean": -2.78, "tensor": [[-2.32, -1.09, -0.64], [-1.09, -2.32, -0.64], [-0.78, -0.78, -3.7]]}, {"site": "O2", "mean": -2.72, "tensor": [[-2.41, -1.14, 1.17], [-1.14, -2.41, 1.17], [0.46, 0.46, -3.34]]}, {"site": "O3", "mean": -2.65, "tensor": [[-2.99, -1.84, 0.09], [-1.84, -2.99, 0.09], [-0.27, -0.27, -1.97]]}], "infrared_active_frequencies_cm-1": [75, 165, 213, 255, 283, 301, 320, 323, 329, 365, 412, 419, 443, 502, 517, 539, 547, 563, 590, 604, 672, 764], "permittivity_that_each_adds": [0.16, 1.84, 4.41, 9.27, 1.82, 4.31, 0.05, 3.88, 0.74, 0.03, 1.04, 0.12, 0.03, 0.38, 0.79, 0.01, 0.26, 0.02, 0.64, 0.0, 0.04, 0.01], "other_optical_frequencies_cm-1": [134, 174, 227, 256, 300, 327, 348, 408, 431, 487, 574, 594, 653, 711, 789], "highest_polar_longitudinal_frequency_cm-1": 781}, "ground_state": {"method": "r²SCAN+U", "program": "dft", "energy_above_hull_meV_per_atom": 92, "magnetic_order": "antiferromagnetic"}, "notes_on_the_results": {"notes": ["Of the 29.9 that the ions add to the mean permittivity, 9.27 comes from the vibration at 255 cm⁻¹ (kinetic energy 62% V, 23% O and 11% Sn), 4.41 from that at 213 cm⁻¹ (45% O, 44% Sn and 11% Cr) and 4.31 from that at 301 cm⁻¹ (42% Sn, 39% O and 15% Cr). The lowest vibration that adds 0.1 or more is at 75 cm⁻¹ (61% Sn and 33% V), and adds 0.16. The polar vibrations' mean frequency, weighted by what each adds and taken over inverse squares, is 254 cm⁻¹.", "The lowest optical vibration's kinetic energy is 61% Sn and 33% V, and the highest one's 96% O.", "Where the gap without exact exchange is narrow or closed, as it is here, HSE06's electronic permittivity can be far off.", "For comparison, the crystal was relaxed again and calculated wholly in PBEsol, with a U of 2.8 eV on Cr and 2.4 eV on V. Its volume there is the same. Its gap on the k-mesh is then 0.74 eV. That gives a mean electronic permittivity of 8.79 and a static one of 35.9, with the lowest vibration at 79 cm⁻¹. That relaxation, and any run in PBEsol with phonons or Berry phases, count in this record's times, but not in its values."]}, "run_times": {"this_property": ["r²SCAN+U finite-difference Γ-point phonons with their ground state (36 atoms, 147 k-points, spin-polarised): 21 min on 16 vCPUs (AMD EPYC).", "r²SCAN+U single point with Berry-phase polarisation, 22 runs (36 atoms, 6×6×6 k-mesh, spin-polarised): 36 s to 3.9 min each on 16 vCPUs (AMD EPYC), summing to 50 min.", "HSE06 single point (36 atoms, 32 k-points, spin-polarised): 1.7 min on 16 vCPUs (AMD EPYC).", "HSE06 DFPT permittivity and Born charges with their ground state (36 atoms, 32 k-points, further k-points of its own for the field's response, spin-polarised): 9.3 min on 32 vCPUs (AMD EPYC).", "PBEsol+U single point (36 atoms, 32 k-points, spin-polarised): 26 s on 4 vCPUs (AMD EPYC).", "PBEsol+U single point, 2 runs (36 atoms, spin-polarised): 21 s (128 k-points) and 21 s (147 k-points) on 16 vCPUs (AMD EPYC).", "PBEsol+U relaxation (36 atoms, 75 k-points, spin-polarised, 5 steps): 21 s on 16 vCPUs (AMD EPYC).", "PBEsol+U single point with band energies, 2 runs (36 atoms, 147 k-points, spin-polarised): 23 s (bands at 3 k-points) and 44 s (bands at 38 k-points) on 16 vCPUs (AMD EPYC).", "PBEsol+U DFPT Γ-point phonons, permittivity and Born charges with their ground state (36 atoms, 147 k-points, further k-points of its own for the field's response, spin-polarised): 8.6 min on 16 vCPUs (AMD EPYC).", "Together these used 27 vCPU-hours."]}}